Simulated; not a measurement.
{"formula": "SrEuZn2O2S2", "space_group": "P3m1", "property": "orbital make-up of the electronic states", "method": {"name": "r²SCAN, with Löwdin's projections of the states", "program": "our DFT code", "known_error": "In our tests on 61 crystals, our DFT code and VASP agreed within 0.05 eV on a centre and 1 point on a share nine times in ten, but another choice of orbitals often changes a share by 10 to 60% of itself, and typically moves a centre by 0.1 eV, or by 0.3 for an early metal's d and 0.7 for a metal's p."}, "notes": ["Our DFT code projects the states on free atoms' orbitals, made orthogonal by Löwdin's method, and our own script averages over energy, so counts and shares are approximate.", "A shell's centre is the mean energy of the middle 80% of its filled states, over all its element's atoms, and its marks are the means around their 10% and 90% points. Its count includes its share of the bonds, so a formally empty shell has one too.", "What a shell has below the lowest energy that is counted, as in the 2s bands of N, O and F, is left out, so its count can be short.", "In our tests against measurement (in arXiv:1505.05245 and arXiv:2007.11150), r²SCAN put the d states of Zn and Cd 1.6 to 3.2 eV too high.", "Energies are from the Fermi level, and states are counted down to −12 eV, or −17 for Zn 3d. A shell may have gaps between its marks, so its centre is a mean and needn't be a level. Weight in a distant band can pull a mark far out, and the centre too.", "Densities of states are of both spins, and are converged to about 5%, except beside narrow peaks and in dips. Those at the Fermi level are averaged over about 0.1 eV, so beside a steep edge they take in its tail.", "The rest of the states lies in shells that aren't named, such as most elements' outer s, or in no orbital, as between the atoms. Most metals' empty p shells aren't projected on, so their neighbours' counts and shares take in part of that weight.", "The empty d shell of Sr is projected on for the shares, and not for the counts.", "The d shells of Sr and Eu are wide enough to take in part of the neighbours' states, so their weight in the filled states and at the Fermi level can be too high.", "These states are calculated without spin–orbit coupling, which would split Eu 4f.", "The remaining notes are on the crystal's structure and ground state.", "r²SCAN can make the volume of a compound of divalent Eu 5% too small.", "Going by its formulas, the lowest mixture of competing phases holds more trivalent Eu than the crystal does. r²SCAN binds that ion too weakly, and so puts the crystal too low against that mixture, by up to about 50 meV per atom.", "r²SCAN can choose the wrong magnetic order in a metal."], "caution": "Some of these results are doubtful; see the notes after them.", "structure": {"cell": {"a": 3.897, "c": 11.497}, "sites": [["Sr", "1a", 0, 0, 0], ["Eu", "1b", "1/3", "2/3", 0.5033], ["Zn", "1c", "2/3", "1/3", 0.2719], ["Zn", "1c", "2/3", "1/3", 0.7677], ["O", "1c", "2/3", "1/3", 0.4371], ["O", "1c", "2/3", "1/3", 0.9321], ["S", "1a", 0, 0, 0.6944], ["S", "1b", "1/3", "2/3", 0.1998]], "relaxed_in": "r²SCAN", "starting_structure": "a calculated one from the Open Quantum Materials Database"}, "values": {"filled_shells": {"Eu 5d": {"electrons_per_atom": 1.0, "centre_eV": -5.46, "lower_mark_eV": -7.8, "upper_mark_eV": -3.0}, "Eu 4f": {"electrons_per_atom": 6.9, "centre_eV": -0.25, "lower_mark_eV": -0.3, "upper_mark_eV": -0.1}, "Zn 3d": {"electrons_per_atom": 9.9, "centre_eV": -8.93, "lower_mark_eV": -9.2, "upper_mark_eV": -7.8}, "O 2p": {"electrons_per_atom": 5.2, "centre_eV": -4.9, "lower_mark_eV": -7.0, "upper_mark_eV": -4.0}, "S 3p": {"electrons_per_atom": 5.1, "centre_eV": -5.44, "lower_mark_eV": -8.1, "upper_mark_eV": -4.0}}, "states_at_the_fermi_level_per_eV_per_atom": 0.13, "mean_states_per_eV_per_atom_in_ranges_from_the_fermi_level": {"−1.5 to 0 eV": 0.58, "−0.3 to 0 eV": 2.14, "0 to 0.3 eV": 0.044, "0 to 1.5 eV": 0.19}, "shares_at_the_fermi_level_percent": {"Eu 4f": 91, "Eu 5d": 2, "O 2p": 2, "S 3p": 1, "the rest": 5}, "states_at_the_fermi_level_per_eV_per_atom_of_its_element": {"Sr 4d": 0.003, "Eu 5d": 0.017, "Eu 4f": 0.98, "Zn 3d": 0.0, "O 2p": 0.008, "S 3p": 0.005}}, "ground_state": {"method": "r²SCAN", "program": "our DFT code", "energy_above_hull_meV_per_atom": 11, "magnetic_order": "ferromagnetic", "kind_of_order_is_decided_in_this_method": false}, "notes_on_the_results": {"notes": ["Averaged over about 0.1 eV, the curve that gives the ranges' means has 0.381 at its own Fermi level, so the figures at the Fermi level depend much on how the states are smeared and sampled.", "Within 1.5 eV of the Fermi level the density of states, per eV and atom and averaged over about 0.1 eV, is highest (3.34) at −0.25 eV. It stays above half of that from −0.38 to −0.12 eV. Unaveraged, it is under 0.002, as in a gap or a very light band, from about −3.50 to −0.45 eV.", "The remaining notes are on the crystal's structure and ground state.", "The magnetic order is undecided, since the lowest states are too close to rank with confidence.", "r²SCAN puts europium's filled 4f states too high, which often closes a gap, and then makes its magnetic order unreliable. In that functional the crystal's electrons nearly fill whole bands, so the real one may well be a semiconductor."]}, "run_times": {"this_property": ["Our DFT code, r²SCAN single point with density of states, 2 runs (8 atoms, 363 k-points, 2,166-point k-mesh for the density of states, spin-polarised): 76 to 98 s each on 16 vCPUs (Intel Xeon).", "Of these, the runs added for the analysis of the shells (methods run: r²SCAN) used 26 vCPU-minutes.", "Of these, the runs added for the analysis of the Fermi level (methods run: r²SCAN) used 20 vCPU-minutes.", "A calculation may also rest on runs that weren't added for it."]}}